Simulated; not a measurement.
{"material": "amorphous Hf₄₄Ta₂₉Al₂₂Sc₅ oxide", "nominal_atomic_percent": {"Al": 7.31, "Hf": 14.62, "O": 66.78, "Sc": 1.66, "Ta": 9.63}, "how_its_cells_were_made": "The learned potential PET-MAD-S 1.6 cooled 6 melts of about 99 atoms (starting temperature 4100 to 4500 K) at 91 to 99 K/ps, with its pressure corrected to DFT's, to 45% of their starting temperature, and then to 300 K in a few ps. VASP, in r²SCAN+rVV10 without spin, then relaxed each glass's atoms and volume at 0 K. Springs kept the hot anions from pairing. So fast a quench leaves more disorder than a real glass has, and the composition may really crystallise or unmix.", "cell": "Number 4 of 6. One cell's values scatter about the glass's.", "atoms_in_the_cell": {"Al": 8, "Hf": 14, "O": 68, "Sc": 2, "Ta": 10}, "structure": {"method": "A learned potential's quench, last relaxed in r²SCAN+rVV10 by our DFT code.", "cubic_cell_side_angstrom": 10.965, "positions_angstrom": {"Al": [[0.35, 10.32, 4.15], [8.42, 8.82, 2.92], [5.36, 5.85, 5.48], [2.01, 1.52, 10.25], [9.77, 3.8, 4.87], [1.39, 10.3, 1.35], [8.54, 6.47, 5.01], [2.4, 8.0, 2.52]], "Hf": [[10.35, 10.42, 9.56], [10.69, 2.47, 8.11], [6.54, 3.91, 3.52], [6.67, 9.14, 5.68], [8.73, 0.98, 3.59], [4.42, 1.23, 4.9], [3.67, 2.29, 1.91], [2.78, 4.65, 3.97], [8.56, 3.51, 0.33], [1.12, 5.77, 6.56], [9.97, 5.48, 9.05], [4.94, 9.65, 2.87], [2.39, 10.95, 7.26], [4.15, 10.25, 10.5]], "O": [[10.72, 6.89, 7.75], [5.9, 2.43, 4.7], [3.23, 6.13, 5.57], [7.28, 0.39, 2.41], [8.67, 7.11, 3.37], [1.68, 4.13, 5.55], [1.5, 1.25, 1.2], [9.53, 10.09, 3.29], [8.85, 5.71, 10.75], [8.4, 7.99, 5.93], [6.92, 3.99, 10.02], [1.98, 6.28, 3.09], [3.12, 10.03, 1.23], [1.92, 3.15, 9.57], [7.93, 4.57, 2.0], [3.54, 5.6, 0.16], [9.25, 0.9, 8.1], [7.85, 0.37, 5.38], [1.3, 7.79, 5.93], [3.3, 8.75, 3.97], [0.39, 9.8, 0.08], [8.68, 10.66, 10.67], [8.35, 8.38, 1.22], [6.61, 2.16, 7.92], [10.38, 6.28, 1.73], [3.96, 1.1, 6.79], [2.52, 5.82, 8.02], [3.43, 9.18, 7.13], [6.42, 6.54, 1.18], [0.66, 9.77, 7.97], [0.94, 5.55, 10.26], [0.13, 3.59, 3.66], [9.94, 5.46, 5.38], [1.35, 1.72, 7.22], [0.19, 4.42, 7.78], [9.42, 1.96, 1.73], [5.29, 7.64, 5.72], [10.18, 2.57, 6.06], [4.37, 0.65, 2.83], [2.71, 0.13, 9.34], [5.85, 0.29, 9.95], [2.94, 2.5, 3.99], [10.68, 3.88, 0.88], [0.3, 1.25, 9.71], [0.0, 1.09, 3.65], [5.26, 3.32, 2.04], [9.2, 9.13, 8.37], [1.72, 7.5, 0.96], [5.53, 5.1, 7.01], [4.76, 4.93, 4.07], [8.39, 3.0, 4.1], [10.44, 9.81, 5.58], [4.12, 8.36, 10.14], [6.79, 8.97, 3.6], [7.14, 2.0, 0.3], [2.12, 3.89, 1.94], [8.19, 5.61, 8.07], [4.52, 4.04, 9.17], [7.05, 5.52, 4.82], [1.15, 9.41, 2.85], [5.16, 10.31, 4.9], [9.52, 3.49, 9.49], [1.82, 0.05, 5.22], [5.84, 6.64, 9.58], [4.2, 7.79, 1.98], [3.8, 1.75, 10.94], [6.72, 10.14, 7.45], [5.74, 9.76, 0.98]], "Sc": [[1.12, 2.09, 5.24], [5.65, 2.38, 9.77]], "Ta": [[3.2, 8.06, 5.71], [2.81, 4.77, 9.49], [10.35, 8.67, 7.02], [8.36, 6.51, 1.45], [0.23, 2.58, 2.08], [7.13, 0.11, 0.5], [6.44, 5.21, 8.62], [1.07, 5.78, 1.22], [7.6, 0.78, 7.23], [4.8, 7.01, 0.31]]}}, "density": {"method": "The volume that VASP's r²SCAN+rVV10 gave after the learned potential's quench.", "known_error": "It was 4% from the measured density (root mean square) in 45 oxide glasses and dense films.", "g_per_cm3": 7.18}, "thermal_conductivity": {"method": "Calculated by the harmonic theory of Allen and Feldman, in r²SCAN+rVV10 without spin, by our plane-wave PAW DFT code. That relaxed the cell's atoms again at its volume, to 0.003 eV/Å, and found its force constants by perturbation theory, at 500 eV and Γ. They were interpolated to 4×4×4 wavevectors, with the long-ranged forces of the Born charges. A mode's diffusivity sums its couplings to the others by the heat flux, and we gave that sum's delta function a Gaussian's standard deviation of 1.1 meV, which is four spacings of the lower half of the modes. The modes have Bose–Einstein statistics, and the structure is frozen at every temperature. Anharmonicity, the long free paths of sound waves, any electrons' heat and a film's interfaces are left out.", "known_error": "It usually reads low, and it failed its check on films. For about 55 bulk oxide glasses at room temperature, it gave a median 0.8 of the measured value, and 0.65 to 1.1 for eight in ten. About a quarter of those were measured as diffusivities, which we multiplied by our own heat capacities. For 19 oxide and nitride films the median was 0.8 too, but that range was 0.5 to 1.6, and it predicted the changes between one laboratory's films no better than assuming none. In–Zn and In–Ga–Zn oxides read 0.45 to 0.75, and no oxide of Hf or Zr could be checked. Other temperatures are nearly unchecked, and the cold values can be much lower still, as Si₃N₄'s was at 100 K.", "at_300_k_w_per_m_k": 0.722, "along_x_y_and_z_at_300_k_w_per_m_k": [0.74, 0.716, 0.711], "by_temperature_w_per_m_k": {"100 K": 0.346, "150 K": 0.483, "200 K": 0.587, "250 K": 0.664, "300 K": 0.722, "400 K": 0.798, "500 K": 0.842, "600 K": 0.869}}, "dielectric_response": {"method": "Perturbation theory in r²SCAN+rVV10 by our DFT code, on a shifted 2×2×2 mesh, with the ions' part from the harmonic modes at Γ. One soft mode can dominate that part in a cell.", "known_error": "These weren't themselves checked against measurements. In 356 oxide cells both constants were a median 2% above those of a method in VASP, whose static constant erred by about 25% against measured oxides. That one was 1.6 to 1.8 times too high for five of nine films with much La or Zr, and only 0.4 to 0.6 of the four highest measured constants, those of Nb₂O₅, SrTa₂O₆, LaLuO₃ and a bismuth borate.", "electronic_dielectric_constant": 3.86, "static_dielectric_constant": 14.6, "mean_born_charges_e": {"Al": 3.08, "Hf": 4.95, "O": -2.29, "Sc": 3.68, "Ta": 5.44}}, "run_times": ["r²SCAN+rVV10 relaxation, perturbation theory with a field and Allen–Feldman sums in our DFT code (102 atoms): 646 s on 16 vCPUs (AMD EPYC)."]}